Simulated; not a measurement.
{"formula": "SrZnOTe", "space_group": "P2_12_12_1", "property": "relaxed structure and formation energy", "method": {"name": "r²SCAN", "program": "dft", "known_error": "On compounds other than oxides and halides in our tests, it missed measured formation enthalpies by 0.06 eV per atom and volumes by 1.6% on average. Its competing phases and elements may have used any of our builds. Put on one zero, their energies agreed within 0.13 meV per atom in nine of ten, but about one magnetic run in fifty ended in another state."}, "notes": ["A learned potential took the relaxation's first steps, and DFT finished it. No distortion of lower symmetry was looked for, except any that an order of spins or orbitals brings, so the crystal may be unstable against one.", "The values with spin–orbit coupling rest on a further run, with no atom moved. All the others leave it out.", "The hull is built from a list of measured and predicted phases of these elements, in the same method. Most of those were relaxed by a learned potential and then loosely by DFT, which in a few left the potential's cell as it was.", "The gap in r²SCAN is typically 20 to 30% too narrow, by our tests.", "With spin–orbit coupling a gap in r²SCAN is usually too narrow, so it needn't be nearer the real one than the gap without."], "values": {"formation_energy_eV_per_atom": -1.774, "energy_above_hull_meV_per_atom": 65, "cohesive_energy_eV_per_atom": 3.87, "band_gap_eV": 2.52, "gap_is_direct": true, "least_direct_gap_eV": 2.52, "density_g_per_cm3": 5.33, "volume_Å3_per_atom": 23.11, "magnetic_order": "none", "formation_energy_with_spin_orbit_eV_per_atom": -1.769, "band_gap_with_spin_orbit_eV": 2.38, "least_direct_gap_with_spin_orbit_eV": 2.38, "dimensions_of_bonding": 3, "is_polar": false, "nearest_neighbours_Å": {"Zn–O": 1.95, "Sr–O": 2.42, "Zn–Te": 2.69}, "neighbours": {"Sr": "2 O at 2.42 and 2.49 Å (147° apart), 5 Zn at 3.31 to 3.62 Å and 5 Te at 3.37 to 3.88 Å [1 more O at 3.47 Å]", "Zn": "2 O at 1.95 and 1.96 Å (123° apart) and 2 Te at 2.69 Å [ZnO₂Te₂ tetrahedron, angles 104 to 123°]", "O": "2 Zn at 1.95 and 1.96 Å (133° apart) and 2 Sr at 2.42 and 2.49 Å", "Te": "2 Zn at 2.69 Å (119° apart) and 5 Sr at 3.37 to 3.88 Å"}, "shortest_distances_of_other_pairs_Å": {"Zn–Zn": 3.59, "Sr–Sr": 3.97}, "lowest_mixture_of_other_formulas": [{"formula": "ZnO", "space_group": "P6_3mc", "share_of_atoms": 0.5, "formation_energy_eV_per_atom": -1.636, "structure_is_from": "the Materials Project"}, {"formula": "SrTe", "space_group": "Fm-3m", "share_of_atoms": 0.5, "formation_energy_eV_per_atom": -2.041, "structure_is_from": "the Materials Project"}], "energy_above_that_mixture_meV_per_atom": 65}, "structure": {"cell": {"a": 6.244, "b": 7.446, "c": 7.952}, "sites": [["Sr", "4a", 0.0867, -0.0051, 0.3039], ["Zn", "4a", 0.0966, 0.314, 0.5937], ["O", "4a", 0.1051, 0.7645, 0.089], ["Te", "4a", 0.0914, 0.6729, 0.6324]], "relaxed_in": "r²SCAN", "before_relaxation": {"source": "a calculated one from the Open Quantum Materials Database", "space_group": "P2_12_12_1", "cell": {"a": 6.304, "b": 7.476, "c": 7.794}, "sites": [["Sr", "4a", 0.0883, 0.001, 0.3066], ["Zn", "4a", 0.092, 0.315, 0.6015], ["O", "4a", 0.1113, 0.7703, 0.0901], ["Te", "4a", 0.0979, 0.6732, 0.6242]]}}, "notes_on_the_results": {"notes": ["Through its 2 O and 5 Te, Sr shares faces with 2 Sr, edges with 4 Sr and 4 Zn, and corners with 8 Sr and 6 Zn. Through its 2 O and 2 Te, Zn shares edges with 4 Sr, and corners with 6 Sr and 4 Zn (Zn–O/Te–Zn 119 to 133°).", "The formation energy is relative to fcc Sr (ferromagnetic in r²SCAN, unlike the real metal; the moments lower that metal by about 8 meV per Sr atom), hcp Zn, O₂ molecules and trigonal Te.", "Another structure of this formula, one from OQMD in space group P6_3mc, lies 53 meV per atom below the crystal. That structure has a formation energy of −1.826 eV per atom and 23.4 Å³ per atom, and is listed with 8 atoms in its primitive cell. On its own mesh of k-points, that structure's gap is 2.5 eV in r²SCAN.", "No moments survive from a start with parallel spins.", "The band gap is direct, at Γ."]}, "run_times": {"relaxation_and_ground_state": ["The learned potential PET-MAD, first guess at the structure, which DFT may not use (16 atoms): 15 s on 4 vCPUs (AMD EPYC).", "r²SCAN single point, 3 runs (16 atoms): from 18 s (16 k-points) to 25 s (36 k-points, spin-polarised) on 4 vCPUs, summing to 64 s.", "r²SCAN relaxation (16 atoms, 36 k-points, 5 steps): 14 s on 16 vCPUs (Intel Xeon).", "r²SCAN single point with band energies (16 atoms, 36 k-points, bands at 55 k-points): 25 s on 16 vCPUs (Intel Xeon).", "r²SCAN single point with band energies (16 atoms, 36 k-points, bands at 4 k-points): 37 s on 4 vCPUs (Intel Xeon).", "r²SCAN+SOC single point with band energies, 2 runs (16 atoms, 16 k-points): 18 s (bands at 13 k-points) and 31 s (with a search for the band edges over many further k-points) on 16 vCPUs.", "Together these used 31 vCPU-minutes."]}}